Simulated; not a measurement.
{"step": "CH3NCH2* → CH3NCH* + H*", "face": "Mo₅Si₃(110)", "about": "Part of a network of reactions for the thermal atomic layer deposition of Mo5Si3 on itself. The slab was cut from the crystal at rev-vdW-DF2's lattice (a = 9.661, c = 4.905 Å), and is 6.8 Å thick, with its lowest 39% of atoms held and Si outermost. In rev-vdW-DF2 it had the lowest surface energy of 18 endings of 3 low-index faces that aren't polar, each in its smallest cell, at chemical potentials midway between those of the film's equilibria with its two neighbouring solids. In rev-vdW-DF2's tests of this slab with Cl, CO and an adatom, a finer k-mesh than the energies' moved an energy of adsorption by up to 0.01 eV (0.7%), a wider cell (where the site was the same) by 0.010 eV (0.5%), and more held layers by 0.11 eV (5.8%), where the percentages are of those energies' mean size.", "method": "Plane-wave PAW DFT in our DFT code. rev-vdW-DF2 made the structures and vibrations, from starts that learned potentials proposed, and r²SCAN+rVV10, optB88-vdW and RPBE are single points on those structures. optB88-vdW is close kin to rev-vdW-DF2, so their agreement shows little, and RPBE has no dispersion, so it binds large fragments too weakly. A star marks what is adsorbed. Each fragment is alone in its cell on a clean face, where a film that grows is crowded and rough. Energies are electronic, with no zero-point energy unless they say so. The slab is Mo30Si24, with its lowest 21 atoms held, in a cell of 1.01 nm² by 22.5 Å, with a dipole correction. Its k-mesh is 2×2 shifted for structures and 3×3 for energies, which are extrapolated from a Gaussian smearing of 0.2 eV. Each energy had a search for lower electronic states. rev-vdW-DF2's also tested for a magnet, and the other methods have spin only where it found one. Wavenumbers are with the slab held still, so by the reduced mass the stretch of a bond to one of its atoms is too low, by up to about half where that atom is much the lighter. Reactants and products are each at their lowest found, and apart, from runs that aren't among those timed here. Free molecules and solids were relaxed in rev-vdW-DF2 too, in cells and meshes of their own, and each method has one cutoff for them and the slab. Atoms count as bonded within 1.22 times the sum of their covalent radii plus 0.1 Å, and hollows of different stacking aren't told apart.", "search": "The learned potential PET-MAD began 18 scans and 40 guesses with the bonds half made, and refined the lowest, which it also tried at 24 other places. Another learned potential climbed from 32 copies of the lowest tops. DFT tried 4 of the lowest paths, and a lower one may exist. Moves between sites and conformers are taken to be faster than the step. One calculator jumped between all these structures, which is the likely cause of any warning on its trajectory's energy.", "known_errors": ["Against 15 barriers of small molecules on Ru, Rh, Ir and NiAl, derived from measurements (three are those of functionals that match molecular beams, one of them RPBE), the mean absolute error was 0.41 eV (46% of the mean size) in rev-vdW-DF2, 0.50 (55%) in r²SCAN+rVV10, 0.35 (39%) in optB88-vdW and 0.16 (18%) in RPBE. On average rev-vdW-DF2 put the 7 from the gas 0.56 eV (77%) too low, the 5 splittings on the surface 0.29 eV (31%) too low and the 3 recombinations 0.28 eV (22%) too high. In rev-vdW-DF2, 29 differences between them of over 0.2 eV (0.87 on average) were 58% off, and 86% had the right sign. So rev-vdW-DF2 missed our pass mark (0.2 eV and 25%, with differences under 50% off and 85% right in sign). RPBE met it. Trends between faces are barely tested. No measured case had a halogen, a precursor or a large ligand, or was on Mo or a silicide.", "A random 162 steps were searched again on PET-MAD alone, about three times as hard and from another seed. In rev-vdW-DF2 its top was over 0.1 eV lower (about 14% of a typical barrier) in 24, and that much higher in 11. Only 10 of the lower ones were converged saddles that lead to the products, and those were at most 0.5 eV lower.", "As a test of the program alone, VASP made r²SCAN+rVV10 single points on the same structures for 1099 steps of smaller fragments without spin. Its barriers differed from our DFT code's by a mean 0.004 eV (0.6% of their mean size), and by at most 0.03."], "outcome": "The top is a saddle that was converged on DFT's forces, with a negative curvature along its mode. DFT relaxations from its two sides gave the structures before and after it. Those could stop at 0.05 eV/Å, so either may be a shelf and no true minimum.", "top_above_the_reactants_eV": {"rev-vdW-DF2": 1.14, "r²SCAN+rVV10": 1.23, "optB88-vdW": 1.18, "RPBE": 1.13, "range": "0.10 eV, 9% of their mean size (0.09 eV without RPBE)"}, "top_above_the_free_molecule_eV": {"rev-vdW-DF2": -1.15, "r²SCAN+rVV10": -1.23, "optB88-vdW": -1.11, "RPBE": -0.06, "range": "1.17 eV, 132% of their mean size (0.12 eV without RPBE)", "signs": "agree"}, "reaction_energy_eV": {"rev-vdW-DF2": 0.13, "r²SCAN+rVV10": 0.14, "optB88-vdW": 0.17, "RPBE": 0.13, "range": "0.04 eV, 28% of their mean size (0.04 eV without RPBE)", "signs": "agree"}, "rates": {"about": "By transition-state theory, at kT/h over the highest in free energy of the top and the two sides, with no tunnelling, diffusion or count of equivalent paths. Where two fragments meet, a constant is per site, and is to be multiplied by both coverages. The adsorbate's atoms vibrate harmonically on a rigid slab, with imaginary modes and those under 50 cm⁻¹ raised to that, which understates the entropy of what is loosely bound.", "°C": [200, 300, 400], "forward": {"rev-vdW-DF2_zero_point_change_to_the_top_eV": -0.18, "rev-vdW-DF2_prefactor_over_the_top_at_300_°C_per_s": "5.5e+13", "log10_rate_constant_per_s": {"rev-vdW-DF2": [3.3, 5.3, 6.6], "r²SCAN+rVV10": [2.4, 4.5, 6.0], "optB88-vdW": [3.0, 5.0, 6.4], "RPBE": [3.5, 5.4, 6.7], "range": [1.1, 0.9, 0.7], "range_without_RPBE": [0.9, 0.8, 0.6]}}, "backward": {"rev-vdW-DF2_zero_point_change_to_the_top_eV": -0.06, "rev-vdW-DF2_prefactor_over_the_top_at_300_°C_per_s": "3.5e+13", "log10_rate_constant_per_s": {"rev-vdW-DF2": [3.3, 5.1, 6.4], "r²SCAN+rVV10": [2.4, 4.4, 5.8], "optB88-vdW": [3.3, 5.2, 6.5], "RPBE": [3.5, 5.3, 6.6], "range": [1.1, 0.9, 0.8], "range_without_RPBE": [0.9, 0.8, 0.7]}}, "from_the_gas": {"about": "Of an ideal gas that is trapped at every collision, and then either leaves or takes this step, on 15 sites a nm².", "collisions_per_site_and_s_at_10_Pa": [12000.0, 11000.0, 10000.0], "log10_chance_per_collision": {"rev-vdW-DF2": [0.0, 0.0, 0.0], "r²SCAN+rVV10": [0.0, 0.0, 0.0], "optB88-vdW": [0.0, 0.0, 0.0], "RPBE": [-3.2, -3.4, -3.5], "range": [3.2, 3.4, 3.5], "range_without_RPBE": [0.0, 0.0, 0.0]}}}, "in_rev-vdW-DF2": {"apart": {"CH3NCH2*": "C to 1 Si; N to 2 Mo", "CH3NCH*": "C to 1 Mo and 1 Si; N to 2 Mo", "H*": "H to 2 Mo"}, "along_the_path": {"before": {"eV_against_the_top_on_the_structures_mesh": -0.29, "parting_C1–H2_Å": 1.18, "bonded": "C to 2 Mo; H to 1 Mo; N to 1 Si"}, "top": {"eV_against_the_top_on_the_structures_mesh": 0.0, "parting_C1–H2_Å": 1.9, "bonded": "C to 2 Mo; H to 1 Mo; N to 1 Si"}, "after": {"eV_against_the_top_on_the_structures_mesh": -0.11, "parting_C1–H2_Å": 2.6, "bonded": "C to 2 Mo; H to 1 Mo and 1 Si; N to 1 Mo and 1 Si"}}, "at_the_top": {"bonds_to_the_slab_Å": {"C1–Mo(s)": [2.13, 2.33], "H2–Mo(s)": [1.73], "N4–Si(s)": [1.83]}, "own_bonds_Å": {"C1–H3": 1.1, "C1–N4": 1.37, "N4–C5": 1.46, "C5–H6": 1.1, "C5–H7": 1.1, "C5–H8": 1.1}, "bader_charge_e": -1.11, "bader_charges_e": {"C1": 0.06, "H2": -0.21, "H3": 0.04, "N4": -1.4, "C5": 0.31, "H6": 0.02, "H7": 0.02, "H8": 0.03}, "work_function_eV": {"clean": 4.92, "with_it": 4.34}, "d_band_centre_of_the_bonded_atoms_when_clean_eV": -0.32, "largest_move_of_a_slab_atom_Å": 0.25, "wavenumbers_cm-1": "220i 89 101 185 241 298 348 410 561 633 910 946 1067 1099 1236 1249 1386 1416 1428 1759 2897 2968 2986 3011", "structure_Å": "C1 0.00 0.00 0.76; H2 1.86 0.37 0.85; H3 0.25 -0.41 1.75; N4 -0.73 1.15 0.79; C5 -0.93 1.88 2.05; H6 0.00 2.40 2.33; H7 -1.20 1.17 2.85; H8 -1.73 2.62 1.92; Mo(s) 1.54 0.79 -0.79; Mo(s) -0.39 -1.23 -0.93; Si(s) -1.43 1.68 -0.81"}}, "notes": ["No barrier was sought between the gas and its adsorbed state."], "run_times": ["a search for a fragment's poses with the learned potential PET-MAD (62 atoms): 354 s on 16 vCPUs (Intel Xeon).", "a search for a step's saddles with the learned potential PET-MAD (62 atoms): 662 s on 16 vCPUs (AMD EPYC).", "rev-vdW-DF2 search for a saddle and its ends in our DFT code, with the learned potential PET-MAD choosing the steps, 2 runs (62 atoms): 275 to 530 s each on 16 vCPUs (AMD EPYC, Intel Xeon).", "rev-vdW-DF2 relaxation of a slab in our DFT code (54 atoms): 20 s on 16 vCPUs (AMD EPYC).", "rev-vdW-DF2 single point on a slab in our DFT code, with a search for lower electronic states, 3 runs (54 to 62 atoms): 14 to 154 s each on 16 vCPUs (AMD EPYC, Intel Xeon).", "r²SCAN+rVV10 single point on a slab in our DFT code, with a search for lower electronic states, 2 runs (54 to 62 atoms): 105 to 159 s each on 16 vCPUs (Intel Xeon).", "optB88-vdW single point on a slab in our DFT code, with a search for lower electronic states, 2 runs (54 to 62 atoms): 19 to 35 s each on 16 vCPUs (AMD EPYC, Intel Xeon).", "RPBE single point on a slab in our DFT code, with a search for lower electronic states, 2 runs (54 to 62 atoms): 16 to 32 s each on 16 vCPUs (AMD EPYC).", "searches for saddles and their ends with a learned potential, and not DFT (62 atoms): 26 s on one shared H100.", "rev-vdW-DF2 force constants of an adsorbate by finite differences in our DFT code, 2 runs (62 atoms): 194 to 931 s each on 16 vCPUs (AMD EPYC, Intel Xeon)."]}